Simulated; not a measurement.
{"formula": "BaCu5Al2", "space_group": "Immm", "property": "relaxed structure and formation energy", "method": {"name": "r²SCAN", "program": "dft", "known_error": "On alloys and other crystals with few anions or none in our tests, it missed measured formation enthalpies by 0.05 eV per atom and volumes by 1.5% on average. Its competing phases and elements may have used any of our builds. Put on one zero, their energies agreed within 0.13 meV per atom in nine of ten, but about one magnetic run in fifty ended in another state."}, "notes": ["A learned potential took the relaxation's first steps, and DFT finished it. No distortion of lower symmetry was looked for, except any that an order of spins or orbitals brings, so the crystal may be unstable against one.", "The hull is built from a list of measured and predicted phases of these elements, in the same method. Most of those were relaxed by a learned potential and then loosely by DFT, which in a few left the potential's cell as it was.", "In our tests the cohesive energies of 22 transition metals missed by 0.4 eV per atom on average, and a compound carries its elements' errors in proportion.", "The states at the Fermi level are averaged over about 0.1 eV.", "A label such as Cu1 counts that element's sites, in the structure's order.", "The formation energy is relative to bcc Ba, fcc Cu and fcc Al.", "Our list of phases has no other structure of this formula, so none was compared."], "values": {"formation_energy_eV_per_atom": 0.007, "energy_above_hull_meV_per_atom": 219, "cohesive_energy_eV_per_atom": 3.58, "band_gap_eV": 0.0, "states_at_fermi_level_per_eV_per_atom": 0.48, "unenhanced_sommerfeld_coefficient_mJ_per_K2_per_mol_of_atoms": 1.13, "density_g_per_cm3": 6.06, "volume_Å3_per_atom": 17.43, "magnetic_order": "none", "dimensions_of_bonding": 3, "is_polar": false, "nearest_neighbours_Å": {"Cu–Cu": 2.36, "Cu–Al": 2.42, "Ba–Cu": 3.27}, "neighbours": {"Ba": "10 Cu (8 at 3.27 and 2 at 3.34 Å) and 4 Al at 3.38 Å", "Cu1": "2 Al at 2.42 Å (180° apart), 8 Cu at 2.73 Å and 2 Ba at 3.34 Å [cuboctahedron]", "Cu2": "4 Cu (1 at 2.36 and 3 at 2.73 Å), 3 Al (1 at 2.53 and 2 at 2.58 Å) and 2 Ba at 3.27 Å", "Al": "7 Cu (1 at 2.42, 2 at 2.53 and 4 at 2.58 Å) and 2 Ba at 3.38 Å"}, "shortest_distances_of_other_pairs_Å": {"Al–Al": 3.92}, "lowest_mixture_of_other_formulas": [{"formula": "BaCu2Al", "space_group": "R-3m", "share_of_atoms": 0.444, "formation_energy_eV_per_atom": -0.224, "structure_is_by_analogy": true}, {"formula": "Cu10Al3", "space_group": "P6_3/m", "share_of_atoms": 0.361, "formation_energy_eV_per_atom": -0.188, "structure_is_by_analogy": true}, {"formula": "BaCu9Al4", "space_group": "I4/mcm", "share_of_atoms": 0.194, "formation_energy_eV_per_atom": -0.228, "structure_is_from": "Alexandria"}], "energy_above_that_mixture_meV_per_atom": 219}, "structure": {"cell": {"a": 4.082, "b": 6.675, "c": 10.233}, "sites": [["Ba", "2a", 0, 0, 0], ["Cu", "2d", 0.5, 0, 0.5], ["Cu", "8l", 0, 0.1771, 0.3666], ["Al", "4j", 0.5, 0, 0.2635]], "relaxed_in": "r²SCAN", "before_relaxation": {"source": "a guess, made by putting other elements into a known structure and scaling its cell", "space_group": "Immm", "cell": {"a": 4.153, "b": 6.728, "c": 10.076}, "sites": [["Ba", "2a", 0, 0, 0], ["Cu", "2d", 0.5, 0, 0.5], ["Cu", "8l", 0, 0.1956, 0.359], ["Al", "4j", 0.5, 0, 0.2597]]}}, "notes_on_the_results": {"notes": ["No lower state came from starting with parallel spins."]}, "run_times": {"relaxation_and_ground_state": ["The learned potential PET-MAD, first guess at the structure, which DFT may not use (8 atoms): 12 s on 4 vCPUs (AMD EPYC).", "r²SCAN single point, 5 runs (8 atoms): from 10 s (72 k-points, spin-polarised) to 21 s (288 k-points, spin-polarised, light settings) on 4 vCPUs (Intel Xeon), summing to 77 s.", "r²SCAN relaxation, 2 runs (8 atoms): 11 s (648 k-points, 5 steps) and 13 s (288 k-points, 6 steps) on 16 vCPUs (Intel Xeon).", "r²SCAN single point with band energies (8 atoms, 320 k-points, bands at 268 k-points): 14 s on 16 vCPUs (Intel Xeon).", "Together these used 16 vCPU-minutes."]}}